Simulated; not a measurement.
{"formula": "Fe2Zn", "space_group": "P-3m1", "property": "magnetic moments under pressure", "method": {"name": "r²SCAN, from cells of slightly less and more volume with the shape and atoms relaxed, at 0 K", "program": "dft", "known_error": "In our tests of r²SCAN on three strongly magnetic metals, the net moment's fall with pressure was within 12% of the measured one in two of them, but three times too small in YFe₂, and in 29 crystals whose d ln m/d ln V was 1 or more, another meta-GGA found no magnetic order in half, and typically differed by a factor of two in the rest."}, "notes": ["The remaining notes are on the crystal's structure and ground state.", "r²SCAN puts the magnetic metals Cr, Fe and Co too low in energy beside many of their compounds, so one that has been made can seem unstable, most of all where that element is among its competing phases.", "r²SCAN can give a metal moments that are too large, or that the real one lacks, and can choose the wrong order."], "structure": {"cell": {"a": 4.097, "c": 2.491}, "sites": [["Fe", "2d", "1/3", "2/3", 0.3612], ["Zn", "1a", 0, 0, 0]], "relaxed_in": "r²SCAN", "starting_structure": "a calculated one from the Alexandria database"}, "values": {"log_moment_slope_with_log_volume": 0.76, "hydrostatic_bulk_modulus_GPa": 147}, "ground_state": {"method": "r²SCAN", "program": "dft", "energy_above_hull_meV_per_atom": 46, "magnetic_order": "ferromagnetic"}, "notes_on_the_results": {"notes": ["With 2% less and more volume (steps of 0.02 in ln V), and the shape and atoms relaxed, in the same magnetic order, the pressure changes by +3.07 and −2.82 GPa, which is a bulk modulus of 147 GPa. Each 1% of volume changes a by 0.33% and c by 0.33%.", "The integral of the spin density's size, which is 1.88 μB per atom, changes by −1.58% when squeezed and by +1.48% when stretched, so d ln m/d ln V is 0.76. The net moment changes by −0.068 and +0.064 μB per formula unit."]}, "run_times": {"this_property": ["r²SCAN relaxation in a fixed cell, 5 runs (3 atoms, 6,561 k-points, spin-polarised): from 12 s (1 step) to 17 s (3 steps) on 16 vCPUs (AMD EPYC), summing to 68 s."]}}